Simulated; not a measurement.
{"formula": "Ag2RhF8", "space_group": "C2/m", "property": "band gap", "method": {"name": "HSE06, without phonons or spin–orbit coupling", "program": "dft", "known_error": "In our one test on a magnet of a 4d or 5d metal HSE06's gap was about 2 eV wider than the measured one, and in 44 magnetic insulators of 3d metals it missed by 0.7 eV on average."}, "notes": ["Whether the gap is direct is judged in the zone of the magnetic cell, which is twice as large as the crystal's primitive cell and folds its bands.", "An atomic sphere holds only a third to three quarters of a 4d or 5d ion's spin.", "The remaining notes are on the crystal's structure and ground state.", "r²SCAN can choose the wrong magnetic order, or give one to a crystal that really has none."], "caution": "The crystal's structure or ground state is in some doubt; see the notes after the results.", "values": {"band_gap_eV": 1.75, "gap_type": "indirect", "least_direct_gap_eV": 1.8, "sizes_of_the_largest_moments_within_atomic_spheres_μB": {"Rh": 0.63, "Ag": 0.6, "F": 0.13}}, "structure": {"cell": {"a": 9.084, "b": 7.367, "c": 4.537, "beta": 85.44}, "sites": [["Ag", "4i", 0.3629, 0, 0.2609], ["Rh", "2a", 0, 0, 0], ["F", "4i", 0.1331, 0, 0.311], ["F", "4i", 0.4067, 0, 0.7509], ["F", "8j", 0.1215, 0.1823, 0.8142]], "relaxed_in": "r²SCAN", "starting_structure": "a calculated one from the Alexandria database"}, "ground_state": {"method": "r²SCAN", "program": "dft", "energy_above_hull_meV_per_atom": 43, "band_gap_eV": 0.12, "magnetic_order": "antiferromagnetic"}, "notes_on_the_results": {"notes": ["The remaining notes are on the crystal's structure and ground state.", "The ground state leaves out spin–orbit coupling, which is strong on Rh, and can change or remove the moments, and with them the order and any gap."]}, "run_times": {"this_property": ["HSE06 single point with band energies, 2 runs (22 atoms, 30 k-points, spin-polarised): 71 s (bands at 5 k-points) and 87 s (bands at 8 k-points) on 16 vCPUs (AMD EPYC)."]}}